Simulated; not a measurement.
{"formula": "NpCl3", "space_group": "P6_3/m", "property": "Mössbauer parameters", "of": {"nucleus": "237Np"}, "method": {"name": "r²SCAN", "program": "dft", "known_error": "In our tests its isomer shifts missed 6 measured ones by 6 mm/s on average, of a range of 92."}, "notes": ["The parameters are for atoms at rest. They are calculated with harder PAW data than usual. Velocities are for the γ ray of 59.54 keV. They are calculated without the U, on the structure and in the magnetic order that r²SCAN+U gave. The coupling is eQVzz, for the ground level's tabulated quadrupole moment Q of +3886 mb (Stone, IAEA, INDC(NDS)-0833, 2021).", "The isomer shift is against NpAl₂, from the density at the nucleus by a straight line that is fitted to the measured shifts of 6 sites. So few sites, of which only one is in a metal, make the known error itself unsure. The one of Np(VI) was missed by 16 mm/s when it was left out of the fit. We haven't compared this nucleus's calculated couplings with measured ones.", "Spin–orbit coupling is left out, which can move the gradients at and beside Np. In our tests it moved some heavy elements' by next to nothing, and Bi's in Bi₂Se₃ by over half.", "The gradients are those of the magnetic state, whose order, uneven filling of the orbitals or slight distortion can give a site a gradient or an asymmetry that the structure's symmetry forbids.", "The remaining notes are on the crystal's structure and ground state.", "The ground state's moments on neptunium are the spins alone, without the orbital moments that spin–orbit coupling brings. The real moments on neptunium, and their order, may be quite different, or they may vanish.", "With spin–orbit coupling a gap in r²SCAN+U is usually too narrow, so it needn't be nearer the real one than the gap without.", "r²SCAN+U can choose the wrong magnetic order, or give one to a crystal that really has none."], "caution": "The crystal's structure or ground state is in some doubt; see the notes after the results.", "structure": {"cell": {"a": 7.478, "c": 4.302}, "sites": [["Np", "2c", "1/3", "2/3", 0.25], ["Cl", "6h", 0.3894, 0.0853, 0.25]], "relaxed_in": "r²SCAN+U (U = 1 eV on Np)", "starting_structure": "a measured one from the Crystallography Open Database"}, "values": {"sites": {"Np": {"isomer_shift_mm_per_s": 34, "quadrupole_coupling_mm_per_s": null}}}, "ground_state": {"method": "r²SCAN+U", "program": "dft", "energy_above_hull_meV_per_atom": 0, "magnetic_order": "ferromagnetic"}, "notes_on_the_results": {"notes": ["At Np the calculation gives a quadrupole coupling eQVzz of −15.64 mm/s, from Vzz = −7.99 along c and η = 0, with Vzz in 10²¹ V/m².", "No quadrupole coupling is given as a value, since the f shell may be partly filled, and this calculation can't be relied on for which of its orbitals are filled.", "No hyperfine field is given, since at Np it usually comes mostly from the 5f electrons' orbital moment, which needs spin–orbit coupling.", "The remaining notes are on the crystal's structure and ground state.", "An order of the f orbitals shifts atoms by up to 0.01 Å, which is averaged out in the structure that is given.", "The electrons with a U may settle in several states, and this is the lowest that a search found in this cell."]}, "run_times": {"this_property": ["r²SCAN single point, 2 runs (8 atoms, spin-polarised): 29 s (54 k-points) and 52 s (225 k-points) on 4 vCPUs (AMD EPYC).", "r²SCAN single point with electric field gradients (8 atoms, 225 k-points, spin-polarised, 800 eV cutoff): 2.7 min on 4 vCPUs (AMD EPYC).", "Together these used 16 vCPU-minutes."]}}